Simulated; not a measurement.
{"formula": "CoRh2Ir9", "space_group": "P4/mmm", "property": "magnetic moments under pressure", "method": {"name": "r²SCAN, from cells of slightly less and more volume with the shape and atoms relaxed, at 0 K", "program": "dft", "known_error": "In our tests of r²SCAN on three strongly magnetic metals, the net moment's fall with pressure was within 12% of the measured one in two of them, but three times too small in YFe₂, and in 29 crystals whose d ln m/d ln V was 1 or more, another meta-GGA found no magnetic order in half, and typically differed by a factor of two in the rest."}, "notes": ["The values leave out spin–orbit coupling.", "The remaining notes are on the crystal's structure and ground state.", "r²SCAN puts the magnetic metals Cr, Fe and Co too low in energy beside many of their compounds, so one that has been made can seem unstable, most of all where that element is among its competing phases.", "r²SCAN can give a metal moments that are too large, or that the real one lacks, and can choose the wrong order."], "structure": {"cell": {"a": 3.82, "c": 11.432}, "sites": [["Co", "1a", 0, 0, 0], ["Rh", "2g", 0, 0, 0.3317], ["Ir", "1c", 0.5, 0.5, 0], ["Ir", "2e", 0, 0.5, 0.5], ["Ir", "2h", 0.5, 0.5, 0.3327], ["Ir", "4i", 0, 0.5, 0.164]], "relaxed_in": "r²SCAN", "starting_structure": "a calculated one from the Alexandria database"}, "values": {"log_moment_slope_with_log_volume": 1.59, "hydrostatic_bulk_modulus_GPa": 341}, "ground_state": {"method": "r²SCAN", "program": "dft", "energy_above_hull_meV_per_atom": 25, "magnetic_order": "antiferromagnetic"}, "notes_on_the_results": {"notes": ["With 2% less and more volume (steps of 0.02 in ln V), and the shape and atoms relaxed, in the same magnetic order, the pressure changes by +7.17 and −6.48 GPa, which is a bulk modulus of 341 GPa. Each 1% of volume changes a by 0.33% and c by 0.34%.", "The integral of the spin density's size, which is 0.23 μB per atom, changes by −3.28% when squeezed and by +3.06% when stretched, so d ln m/d ln V is 1.59."]}, "run_times": {"this_property": ["r²SCAN relaxation in a fixed cell, 6 runs (24 atoms, 320 k-points, spin-polarised): from 2.1 min (2 steps) to 4.1 min (4 steps) on 16 vCPUs (Intel Xeon), summing to 16 min."]}}